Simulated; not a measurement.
{"formula": "Ni3(PO4)2", "space_group": "P2_1/c", "property": "effective masses", "method": {"name": "r²SCAN+U without spin–orbit coupling or phonons, as the bare bands' conductivity masses, averaged over each edge's carriers at 300 K", "program": "The DFT code and BoltzTraP2 26.3.1"}, "notes": ["A carrier's mass is the harmonic mean over directions.", "The distance to the next band is the least at one k-point, among the states within 0.1 eV of the edge.", "A density-of-states mass is that of one band with both spins which would hold as many carriers.", "The moments are held in their order, which a real crystal may have lost at 300 K. Another order, even of nearly the same energy, can halve or double a heavy mass.", "Values are capped at 50 mₑ. A heavier mass is only rough, and the interpolation's noise can make it far too light.", "These masses can depend strongly on the U, and with the same U two codes differed by a quarter in one of our tests. Real carriers in such a crystal may hop as small polarons, which are left out.", "Coordinates of k are in the reciprocal axes of the conventional cell.", "The remaining notes are on the crystal's structure and ground state.", "In our tests on oxides of divalent Mn or Ni, the gap in r²SCAN with a U was mostly too narrow, by up to 1.8 eV.", "r²SCAN+U can choose the wrong magnetic order, or give one to a crystal that really has none."], "caution": "Some of these results are doubtful; see the notes after them.", "structure": {"cell": {"a": 5.833, "b": 4.705, "c": 10.119, "beta": 91.07}, "sites": [["Ni", "2a", 0, 0, 0], ["Ni", "4e", 0.2575, 0.0133, 0.7261], ["P", "4e", 0.249, 0.578, 0.9052], ["O", "4e", 0.0341, 0.7345, 0.838], ["O", "4e", 0.2325, 0.2452, 0.3986], ["O", "4e", 0.2437, 0.6922, 0.0478], ["O", "4e", 0.4489, 0.7003, 0.8269]], "relaxed_in": "r²SCAN+U (U = 2.4 eV on Ni)", "starting_structure": "a measured one from the Crystallography Open Database"}, "values": {"electron_mass_mₑ": 7.6, "electron_masses_by_direction_mₑ": {"along a": 3.8, "along b": 8.8, "normal to the ab plane": "over 50"}, "electron_density_of_states_mass_mₑ": 6.6, "effective_density_of_conduction_states_at_300_K_per_cm3": 4.2e+20, "conduction_bottom_at": "near k = (0.5, 0.42, −0.06)", "distance_to_the_next_conduction_band_of_its_spin_eV": 0.0, "distance_to_the_conduction_bottom_of_the_other_spin_eV": 0.09, "hole_mass_mₑ": 7.9, "hole_masses_by_direction_mₑ": {"at 8° from the normal to the ab plane": 4.0, "along b": 12, "at 8° from a": 20}, "hole_density_of_states_mass_mₑ": 6.3, "effective_density_of_valence_states_at_300_K_per_cm3": 4e+20, "valence_top_at": "Γ", "distance_to_the_next_valence_band_of_its_spin_eV": 0.0, "distance_to_the_valence_top_of_the_other_spin_eV": 0.25}, "ground_state": {"method": "r²SCAN+U", "program": "dft", "energy_above_hull_meV_per_atom": 0, "magnetic_order": "ferrimagnetic", "kind_of_order_is_decided_in_this_method": false}, "notes_on_the_results": {"notes": ["Electrons, whose edge lies at a point near k = (0.5, 0.42, −0.06): 3.77 mₑ along a, 8.75 along b and 63 normal to the ab plane, with a harmonic mean of 7.58. Their density-of-states mass, that of one band with both spins which would hold as many carriers as all their valleys do, is 6.59 mₑ. At the edge's own wavevector, the next band of its spin lies 0.04 eV higher. Among the states within 0.1 eV of the edge, that vertical distance falls to zero. The other spin's edge lies about 0.09 eV higher.", "The remaining notes are on the crystal's structure and ground state.", "The magnetic order is undecided, since the lowest states are too close to rank with confidence.", "The gap depends on the order: in r²SCAN+U and on the same k-points, another state, with opposed spins and no net moment, has a gap that is 0.06 eV wider."], "on_the_method": {"known_error": "We have no test on magnets or on bands as narrow as its electrons' and holes', whose masses depend strongly on the functional and the U, and whose real carriers often hop as small polarons."}}, "run_times": {"this_property": ["r²SCAN+U single point with band energies, 6 runs (26 atoms, 144 k-points, spin-polarised): from 36 s (bands at 2 k-points) to 1.9 min (bands at 320 k-points) on 16 vCPUs (AMD EPYC), summing to 8.0 min.", "BoltzTraP2, band interpolation and Boltzmann transport (26 atoms, 22 bands, 398 irreducible k-points): 9 s on 4 vCPUs (Intel Xeon).", "Together these used 2.1 vCPU-hours."]}}